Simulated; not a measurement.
{"formula": "Sm2Co3Ge5", "space_group": "Ibam", "property": "electric field gradients and quadrupole couplings", "method": {"name": "r²SCAN", "program": "our DFT code", "known_error": "In our tests on 74 crystals, none a known magnet or with a U, 83 quadrupole couplings lay typically 10% from the measured ones, but small ones can be far off, and in four salts with nearly degenerate d orbitals Fe's Mössbauer splittings were mostly 1.6 to 3 times too large."}, "notes": ["The gradients are for atoms at rest. Vzz is the tensor's principal value of largest size. A coupling is the size of eQVzz/h, for the isotope's tabulated quadrupole moment Q (Stone, IAEA, INDC(NDS)-0833, 2021). A site's number counts its element's sites in the structure's order.", "The gradients are those of the magnetic state, whose order, uneven filling of the orbitals or slight distortion can give a site a gradient or an asymmetry that the structure's symmetry forbids. Where it makes a site's atoms differ, the largest is given. An NQR line leaves out the hyperfine field of that order, which would split it.", "In our tests on five metals of lanthanides with 4f in the core, each relaxed in both codes, our DFT code's and VASP's gradients at atoms other than the lanthanide and Pt differed by up to a quarter, and small ones and their asymmetries by more.", "Any hyperfine field from the 4f moments of Sm is left out.", "The remaining notes are on the crystal's structure and ground state.", "Sm is calculated as trivalent, with its 4f electrons held in the core, so their moment and levels are left out. Its PAW file is pslibrary's, regenerated with an added f projector that was set by agreement with VASP.", "r²SCAN can give a metal moments that are too large, or that the real one lacks, and can choose the wrong order."], "caution": "Some of these results are doubtful; see the notes after them.", "structure": {"cell": {"a": 9.666, "b": 11.714, "c": 5.836}, "sites": [["Sm", "8j", 0.2366, 0.3658, 0], ["Co", "4a", 0, 0, 0.25], ["Co", "8j", 0.1066, 0.6375, 0], ["Ge", "4b", 0.5, 0, 0.25], ["Ge", "8g", 0, 0.2321, 0.25], ["Ge", "8j", 0.1599, 0.097, 0]], "relaxed_in": "r²SCAN", "starting_structure": "a calculated one from the Materials Project"}, "values": {"sites": {"Sm": {"Vzz_1e21_V_per_m2": null}, "Co1": {"Vzz_1e21_V_per_m2": 4.87, "asymmetry": 0.71, "Vzz_axis": "along b", "isotope": "59Co", "quadrupole_coupling_size_MHz": 49.5, "highest_NQR_line_MHz": 10.0}, "Co2": {"Vzz_1e21_V_per_m2": -2.34, "asymmetry": 0.46, "Vzz_axis": "along a (towards a neighbouring Ge)", "isotope": "59Co", "quadrupole_coupling_size_MHz": 23.8, "highest_NQR_line_MHz": 4.98}, "Ge1": {"Vzz_1e21_V_per_m2": 5.92, "asymmetry": 0.12, "isotope": "73Ge", "quadrupole_coupling_size_MHz": 28.0, "highest_NQR_line_MHz": 4.67}, "Ge2": {"Vzz_1e21_V_per_m2": -9.61, "asymmetry": 0.85, "isotope": "73Ge", "quadrupole_coupling_size_MHz": 45.6, "highest_NQR_line_MHz": 7.12}, "Ge3": {"Vzz_1e21_V_per_m2": -11.9, "asymmetry": 0.36, "isotope": "73Ge", "quadrupole_coupling_size_MHz": 56.6, "highest_NQR_line_MHz": 9.33}}}, "ground_state": {"method": "r²SCAN", "program": "our DFT code", "energy_above_hull_meV_per_atom": 0, "magnetic_order_without_4f_moments": "ferromagnetic", "kind_of_order_is_decided_in_this_method": false}, "notes_on_the_results": {"notes": ["In 10²¹ V/m², Vzz comes out as −0.95 (asymmetry 0.73) at Sm. That isn't given as a value, since the 4f electrons are frozen as a round shell, which leaves out their own gradient.", "By Löwdin's projections, Co1's d orbitals hold 7.93 electrons, and dxy + dx²−y² − (dxz + dyz)/2 − dz² is +0.11, with z along the axis of Vzz; Co2's d orbitals hold 8.03 electrons, and dxy + dx²−y² − (dxz + dyz)/2 − dz² is −0.09, with z along the axis of Vzz. These counts move charge from anions to cations, so they compare only between sites with like neighbours, and to about 0.03 electron. A positive imbalance makes Vzz more positive, but uneven p orbitals, which aren't counted, often outweigh it.", "At Ge1, Ge2 and Ge3, a coarser mesh of k-points may change the gradient by up to a quarter, or by 0.04 × 10²¹ V/m² where it is small.", "Where the asymmetry is near 1, Vzz's sign and axis say little.", "The remaining notes are on the crystal's structure and ground state.", "The crystal's relaxation began in space group C2/c with 20 atoms in the primitive cell, and ended within 0.03 Å of the higher symmetry of space group Ibam.", "The magnetic order is undecided, since the lowest states are too close to rank with confidence."]}, "run_times": {"this_property": ["Our DFT code, r²SCAN single point with electric field gradients, 2 runs (20 atoms, spin-polarised): 2.2 min (288 k-points) and 4.2 min (576 k-points) on 16 vCPUs (AMD EPYC).", "Our DFT code, r²SCAN single point (20 atoms, 324 k-points, spin-polarised): 3.0 min on 16 vCPUs (AMD EPYC).", "Together these used 2.5 vCPU-hours."]}}